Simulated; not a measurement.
{"formula": "C22H36N4O12", "space_group": "P-1", "property": "relaxed structure and formation energy", "method": {"name": "r²SCAN+rVV10", "program": "dft", "known_error": "On molecular and organic crystals with hydrogen in our tests, none with a Hubbard U, it put 14 formation energies 0.1 eV per atom below their measured enthalpies, and made volumes 5% too small, on average. Its competing phases and elements may have used any of our builds. Put on one zero, their energies agreed within 0.13 meV per atom in nine of ten, but about one magnetic run in fifty ended in another state."}, "notes": ["The hull is built from a list of measured and predicted phases of these elements, in the same method. Most of those were relaxed by a learned potential and then loosely by DFT, which in a few left the potential's cell as it was.", "The formation energy leaves out zero-point energy, which matters with so much hydrogen, and in our tests those of compounds rich in N–H bonds lay 0.06 to 0.19 eV per atom below their measured enthalpies.", "The cohesive energy is relative to free atoms, and not to free molecules.", "An organic compound can lie far above the hull and still keep, since its bonds change only over high barriers.", "The groups are judged by their atoms' distances, and leave out bonds to metals.", "A label such as C1 counts that element's sites, in the structure's order.", "The formation energy is relative to graphite, H₂ molecules, O₂ molecules and N₂ molecules.", "Our list of phases has no other structure of this formula, so none was compared.", "In a crystal of molecules, the gap in r²SCAN+rVV10 was typically 35 to 45% narrower than by G₀W₀ in our tests."], "structure": {"cell": {"a": 6.67, "b": 8.684, "c": 11.016, "alpha": 102.12, "beta": 90.93, "gamma": 92.61}, "sites": [["C", "2i", 0.0017, 0.3184, 0.1277], ["C", "2i", 0.075, 0.4998, 0.5407], ["C", "2i", 0.0961, 0.5311, 0.875], ["C", "2i", 0.0921, 0.0669, 0.6421], ["C", "2i", 0.1518, 0.3091, 0.207], ["C", "2i", 0.2441, 0.6195, 0.5569], ["C", "2i", 0.2447, 0.1585, 0.2151], ["C", "2i", 0.2844, 0.0822, 0.8382], ["C", "2i", 0.4241, 0.1902, 0.9316], ["C", "2i", 0.4271, 0.1968, 0.672], ["C", "2i", 0.4317, 0.6962, 0.236], ["H", "2i", 0.0449, 0.9543, 0.3104], ["H", "2i", 0.0563, 0.7873, 0.937], ["H", "2i", 0.0597, 0.1354, 0.5724], ["H", "2i", 0.0733, 0.4149, 0.6001], ["H", "2i", 0.1434, 0.0578, 0.881], ["H", "2i", 0.1563, 0.9559, 0.5995], ["H", "2i", 0.1664, 0.2692, 0.7718], ["H", "2i", 0.2086, 0.4144, 0.2717], ["H", "2i", 0.2903, 0.6762, 0.2792], ["H", "2i", 0.3075, 0.6819, 0.0591], ["H", "2i", 0.3054, 0.869, 0.15], ["H", "2i", 0.3527, 0.9714, 0.7982], ["H", "2i", 0.3536, 0.2998, 0.9712], ["H", "2i", 0.389, 0.2541, 0.5962], ["H", "2i", 0.4652, 0.1314, 1.0059], ["H", "2i", 0.4889, 0.6895, 0.6539], ["H", "2i", 0.4925, 0.0843, 0.6334], ["H", "2i", 0.4978, 0.5833, 0.2005], ["O", "2i", 0.0249, 0.406, 0.804], ["O", "2i", 0.1887, 0.0343, 0.1382], ["O", "2i", 0.2465, 0.5371, 0.9467], ["O", "2i", 0.2522, 0.7284, 0.5023], ["O", "2i", 0.3832, 0.5964, 0.6373], ["O", "2i", 0.3748, 0.1637, 0.3014], ["N", "2i", 0.2384, 0.161, 0.7336], ["N", "2i", 0.3888, 0.7673, 0.1276]], "relaxed_in": "r²SCAN+rVV10", "before_relaxation": {"source": "a measured one from the Crystallography Open Database", "space_group": "P-1", "cell": {"a": 6.745, "b": 8.715, "c": 11.306, "alpha": 101.83, "beta": 91.51, "gamma": 92.37}, "sites": [["C", "2i", 0.0067, 0.3142, 0.1299], ["C", "2i", 0.0745, 0.5009, 0.5392], ["C", "2i", 0.0937, 0.5358, 0.8727], ["C", "2i", 0.0973, 0.0705, 0.6438], ["C", "2i", 0.153, 0.3047, 0.208], ["C", "2i", 0.2407, 0.6203, 0.5552], ["C", "2i", 0.2492, 0.1543, 0.2143], ["C", "2i", 0.2818, 0.0887, 0.8385], ["C", "2i", 0.4186, 0.1945, 0.931], ["C", "2i", 0.4287, 0.2017, 0.6777], ["C", "2i", 0.4332, 0.6924, 0.2314], ["H", "2i", 0.0256, 0.9517, 0.3172], ["H", "2i", 0.0368, 0.7778, 0.927], ["H", "2i", 0.0674, 0.128, 0.58], ["H", "2i", 0.0751, 0.4229, 0.5868], ["H", "2i", 0.1562, 0.0657, 0.8763], ["H", "2i", 0.1568, 0.9716, 0.6083], ["H", "2i", 0.1818, 0.2619, 0.7656], ["H", "2i", 0.1994, 0.3977, 0.2629], ["H", "2i", 0.3063, 0.674, 0.2695], ["H", "2i", 0.3165, 0.6958, 0.0681], ["H", "2i", 0.3254, 0.8541, 0.1487], ["H", "2i", 0.3449, 0.9882, 0.8085], ["H", "2i", 0.3512, 0.2918, 0.965], ["H", "2i", 0.3997, 0.253, 0.6091], ["H", "2i", 0.4499, 0.141, 0.9979], ["H", "2i", 0.4577, 0.6777, 0.651], ["H", "2i", 0.4932, 0.1024, 0.6458], ["H", "2i", 0.4931, 0.5898, 0.2046], ["O", "2i", 0.027, 0.4117, 0.8017], ["O", "2i", 0.1926, 0.0314, 0.1401], ["O", "2i", 0.2412, 0.5422, 0.9442], ["O", "2i", 0.2498, 0.7263, 0.4999], ["O", "2i", 0.3766, 0.5999, 0.6365], ["O", "2i", 0.3833, 0.1604, 0.2961], ["N", "2i", 0.2388, 0.1671, 0.7352], ["N", "2i", 0.3944, 0.7648, 0.1248]]}}, "values": {"formation_energy_eV_per_atom": -0.437, "energy_above_hull_meV_per_atom": 164, "cohesive_energy_eV_per_atom": 4.59, "band_gap_eV": 2.97, "gap_is_direct": false, "least_direct_gap_eV": 2.99, "density_g_per_cm3": 1.46, "volume_Å3_per_atom": 8.42, "magnetic_order": "none", "covalent_groups_of_non_metals_per_formula_unit": {"C4H2O4": 2, "C4H4O4": 1, "C5H14N2": 2}, "dimensions_of_bonding": 0, "is_polar": false, "nearest_neighbours_Å": {"H–O": 1.03, "H–N": 1.05, "C–H": 1.08, "C–O": 1.22}, "neighbours": {"C1, C2 and C5": "1 H at 1.08 to 1.09 Å and 2 C at 1.33 to 1.49 Å (C–C–C 121 to 123°)", "C3, C6 and C7": "2 O at 1.22 to 1.32 Å (124° apart) and 1 C at 1.48 to 1.49 Å", "C4": "3 H at 1.09 Å and 1 N at 1.48 Å", "C8, C9, C10 and C11": "2 H at 1.09 Å (109 to 110° apart), 1 N at 1.48 to 1.49 Å and 1 C at 1.51 Å (N–C–C 109 to 111°)", "H1, H2, H3, H4, H5, H6, H8, H9, H12, H13, H14, H15, H17 and H18": "1 C at 1.08 to 1.09 Å", "H7, H10 and H11": "1 N at 1.05 to 1.08 Å, facing 1 O at 1.54 to 1.69 Å (N–H···O 161 to 167°)", "H16": "1 O at 1.03 Å, facing 1 O at 1.52 Å (O–H···O 170°)", "O1, O2, O3, O4 and O6": "1 C at 1.22 to 1.27 Å", "O5": "1 H at 1.03 Å and 1 C at 1.32 Å", "N1": "1 H at 1.08 Å and 3 C (1 at 1.48 and 2 at 1.49 Å)", "N2": "2 H at 1.05 and 1.06 Å (109° apart) and 2 C at 1.48 Å (C–N–C 112°)"}, "lowest_mixture_of_other_formulas": [{"formula": "NH3·H2O", "space_group": "Pbca", "share_of_atoms": 0.378, "formation_energy_eV_per_atom": -0.675}, {"formula": "H2O", "space_group": "R-3", "share_of_atoms": 0.324, "formation_energy_eV_per_atom": -1.067, "structure_is_from": "the Materials Project"}, {"formula": "C", "share_of_atoms": 0.297}], "energy_above_that_mixture_meV_per_atom": 164}, "measured": ["Measured at 120 K: a = 6.745 Å, b = 8.715 Å, c = 11.306 Å, α = 101.83°, β = 91.51° and γ = 92.37° (Crystal Structure Report Archive 554, 2008; COD 1519950). The relaxed volume is 4.1% smaller. In the measured cell, the relaxed fractional coordinates put every atom but H within 0.09 Å of its measured place, and every H within 0.23 Å. A measured place of H is often rough, above all where it was found with X-rays, which hardly see H and put it too near the atom that it is bonded to."], "notes_on_the_results": {"notes": ["DFT reaches this structure both by itself and after a learned potential has taken the relaxation's first steps. No distortion of lower symmetry was looked for, except any that an order of spins or orbitals brings, so the crystal may be unstable against one.", "The strongest bonds, judged by their lengths, form separate C₅H₁₄N₂, C₄H₄O₄ and C₄H₂O₄ groups, and the shortest contact between those is H–O at 1.52 Å. Between atoms other than H it is O–O at 2.54 Å.", "No moments survive from a start with parallel spins.", "The band gap is indirect, from the zone-boundary point k = (0.5, −0.5, 0.5) to the zone-boundary point k = (0.5, 0, −0.5). The least direct gap lies at the zone-boundary point k = (0.5, −0.5, 0.5). Here k is in the reciprocal axes of the conventional cell."]}, "run_times": {"relaxation_and_ground_state": ["The learned potential PET-MAD, first guess at the structure, which DFT may not use (74 atoms): 45 s on 4 vCPUs (AMD EPYC).", "r²SCAN+rVV10 single point, 2 runs (74 atoms, 18 k-points, spin-polarised): 8 to 13 s each on 16 vCPUs (AMD EPYC).", "r²SCAN+rVV10 relaxation, 3 runs (74 atoms): from 28 s (12 k-points, 11 steps) to 70 s (18 k-points, 15 steps) on 16 vCPUs (Intel Xeon), summing to 2.1 min.", "r²SCAN+rVV10 single point with band energies, 3 runs (74 atoms, 18 k-points): from 19 s (bands at 96 k-points) to 22 s (bands at 30 k-points) on 16 vCPUs, summing to 62 s.", "Together these used 59 vCPU-minutes."]}}